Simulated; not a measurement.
{"formula": "InGaAlSb3", "space_group": "Imm2", "property": "large polarons", "method": {"name": "r²SCAN+rVV10, by Fröhlich's model and Feynman's solution of it, from the band masses, the Born charges and the vibrations at Γ, with the response to a field in r²SCAN", "program": "dft", "known_error": "In our tests on six simple semiconductors and halides, the electrons' coupling lay within 20% of the value that follows from measurements in five (listed by Devreese, arXiv:cond-mat/0004497) and was half of it in CuCl (whose measured phonon we took from memory), and holes, edges of d or f bands and compounds of Pb, Bi or Po weren't tested."}, "notes": ["Spin–orbit coupling is left out. Where an edge is made of the levels of In or Sb, other than s levels, it can change that carrier's mass severalfold, and the other values change with the mass.", "Masses are in electron masses, at the polar phonons' energy from each band edge, and α is the Fröhlich coupling. The model leaves out short-range forces, which can trap a carrier whatever its α.", "The remaining notes are on the crystal's structure and ground state.", "Without spin–orbit coupling, a narrow gap in r²SCAN+rVV10 of a compound of Sb, Te, Hg or Tl can be too wide as well as too narrow.", "With spin–orbit coupling a gap in r²SCAN+rVV10 is usually too narrow, so it needn't be nearer the real one than the gap without."], "caution": "Some of these results are doubtful; see the notes after them.", "structure": {"cell": {"a": 4.417, "b": 4.424, "c": 18.834}, "sites": [["In", "2a", 0, 0, 0], ["Ga", "2a", 0, 0, 0.3305], ["Al", "2a", 0, 0, 0.6705], ["Sb", "2b", 0, 0.5, 0.2509], ["Sb", "2b", 0, 0.5, 0.5911], ["Sb", "2b", 0, 0.5, 0.9095]], "relaxed_in": "r²SCAN+rVV10", "starting_structure": "a calculated one from the Materials Project"}, "values": {"electron_frohlich_coupling": 0.044, "electron_polaron_binding_meV": 1.1, "electron_polaron_mass_m_e": 0.057, "hole_frohlich_coupling": 0.096, "hole_polaron_binding_meV": 2.5, "hole_polaron_mass_m_e": 0.24, "mean_longitudinal_polar_phonon_meV": 26}, "ground_state": {"method": "r²SCAN+rVV10", "program": "dft", "energy_above_hull_meV_per_atom": 13, "magnetic_order": "none"}, "notes_on_the_results": {"notes": ["ε∞ is 13.20 and ε₀ is 14.8, and 1/ε∞ − 1/ε₀, as a mean over directions, is 0.00799. The longitudinal polar modes that screen most lie between 22 and 40 meV.", "Electrons, at Γ: the conductivity mass is 0.057, and α uses ⟨√m⟩² = 0.055. Summed over the polar modes, α is 0.04, and with a mean phonon of 26 meV the length √(ħ/2mω) is 51.8 Å. The polaron is bound by 1.1 meV, and its mass is 0.057.", "Holes, at Γ: the conductivity mass is 0.24, and α uses ⟨√m⟩² = 0.26, over 2 bands. Summed over the polar modes, α is 0.10, and with a mean phonon of 26 meV the length √(ħ/2mω) is 23.6 Å. The polaron is bound by 2.5 meV, and its mass is 0.24. With the band's anisotropy, the coupling adds to the polaron's mass, to first order, as α = 0.11 would in a round band. By direction and band, the masses run from about 0.038 to 2.2 or more, so one mass stands for them only roughly.", "Each band within 0.12 eV of an edge is calculated out to 0.4 Å⁻¹ from it, and interpolated smoothly between the calculated directions. The conductivity mass is from the carriers' mean squared speed in those bands, by Boltzmann's weights. Their kT is set to two fifths of the phonons' energy, so that a parabolic band's current would be carried at that energy.", "For the coupling and the range of masses, a band is taken as a parabola in each direction, which understates α and the polaron's mass where it flattens further out. Where it doesn't reach the phonons' energy, the parabola is fitted where it comes nearest to that, and is rough. In the coupling, a split-off band counts by its Boltzmann factor at 300 K, or is left out if it's over 0.04 eV away and flat in some direction. A polaron's mass is the conductivity mass times the factor that Feynman's whole solution gives for the ellipsoid that best fits its band.", "With so narrow a calculated gap, ε∞ and a light band's mass can be far off, and the polarons' values with them."]}, "run_times": {"this_property": ["r²SCAN+rVV10 finite-difference Γ-point phonons with their ground state (6 atoms, 200 k-points): 62 s on 16 vCPUs (AMD EPYC).", "r²SCAN DFPT permittivity and Born charges with their ground state (6 atoms, 200 k-points, 200-point k-mesh for the density and further k-points of its own for the field's response): 41 s on 16 vCPUs (AMD EPYC).", "r²SCAN+rVV10 single point with band energies, 3 runs (6 atoms, 147 k-points): from 12 s (bands at 14 k-points) to 77 s (bands at 169 k-points) on 4 vCPUs, summing to 1.8 min.", "Together these used 35 vCPU-minutes."]}}